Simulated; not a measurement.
{"formula": "BaSr2O3", "space_group": "P-3m1", "property": "point defect", "of": {"defect": "N on O's site", "site": ["O", "2d", "1/3", "2/3", 0.8189]}, "method": {"name": "r²SCAN supercell at one k-point, searched from several starting structures in PBEsol, relaxed in VASP, given its energies by single points in our DFT code, corrected for its size, and set against HSE06's band edges", "program": "VASP 6.6.1 for the supercells' structures, with our DFT code for their energies, our DFT code for the band edges and the permittivity, our DFT code for the search for higher spins, and pydefect 0.10.1 for the correction", "known_error": "Twenty-four acceptors' levels were 0.26 eV from measured ones on average, and mostly too deep; formation energies were 0.5 eV off for Schottky and Frenkel pairs, nearly all in halides, and a like calculation of neutral oxygen vacancies was 0.8 eV off. All those tests but the oxygen vacancies' had VASP's energies for the supercells, and not our DFT code's. For those energies the cells weren't relaxed again in our DFT code, which would usually change the energies only slightly. A capture's relaxation and emission peak are more sensitive to that."}, "notes": ["The remaining notes are on the crystal's structure and ground state.", "The gap in r²SCAN is typically 20 to 30% too narrow, by our tests."], "values": {"host_band_gap_eV": 4.16, "stable_charges": null, "transition_levels": [{"charges": "+3/+1", "above_valence_band_eV": null, "below_conduction_band_eV": null}, {"charges": "+1/0", "above_valence_band_eV": null, "below_conduction_band_eV": null}, {"charges": "0/-1", "above_valence_band_eV": 2.55, "below_conduction_band_eV": 1.6}], "formation_energy_with_fermi_level_at_valence_band_top_eV": {"+3": null, "+2": null, "+1": null, "0": 1.34, "-1": 3.89}, "formation_energy_with_fermi_level_in_mid_gap_eV": 1.34, "growth_for_these_energies": {"favours_the_defect": "most", "chemical_potentials_from_elements_at_0_K_eV": {"N": -1.03, "O": -5.13}, "in_equilibrium_with": ["the phases into which the crystal would decompose, in its place", "N₂ gas at 1000 K and 1 bar", "solid BaO from the Materials Project", "solid Ba₁₂N₇ from our own calculations"]}, "unpaired_electrons": {"+3": null, "+1": null, "0": 1, "-1": 0}, "capture_of_a_carrier": {"charge_before": -1, "captures": "hole", "zero_phonon_line_eV": 2.55, "relaxation_energy_eV": 0.82, "mean_phonon_energy_meV": 36, "huang_rhys_factor": 22.6, "classical_barrier_to_nonradiative_capture_eV": 0.92, "emission_peak_if_radiative_eV": 1.73, "emission_width_at_300_K_eV": 0.52}}, "structure": {"cell": {"a": 3.731, "c": 9.195}, "sites": [["Ba", "1a", 0, 0, 0], ["Sr", "2d", "1/3", "2/3", 0.3404], ["O", "1b", 0, 0, 0.5], ["O", "2d", "1/3", "2/3", 0.8189]], "relaxed_in": "r²SCAN", "starting_structure": "a calculated one from the Open Quantum Materials Database"}, "ground_state": {"method": "r²SCAN", "program": "our DFT code", "energy_above_hull_meV_per_atom": 20, "magnetic_order": "none"}, "notes_on_the_results": {"notes": ["Charges from +3 to −1 were calculated, in a supercell of 54 atoms whose images lie 11.2 Å apart. There, at one mean-value k-point, away from Γ, VASP relaxed 22 defect structures with PBEsol, and then, with r²SCAN, the best at each charge that the defect held. A relaxation stops, often at its first step in the second functional, once it is predicted to gain under 4 meV more in the first or 8 meV in the second, and that gain is counted. One that runs out of steps may have up to 50 meV left. The size correction (after Kumagai and Oba) uses a static permittivity of 23 to 25 by axis. Of two sites it is on the one that is lowest at a charge of −1, by 0.09 eV in PBEsol. Its other charges were started only there, and on another site its levels may differ.", "Aligned by the mean electrostatic potential, HSE06's valence-band top lies 0.74 eV below r²SCAN's, and its conduction-band bottom 0.32 eV above r²SCAN's, whose gap is 3.09 eV with the supercell's settings. Unless it is said below, a deep level stays put while those edges move, so its depth changes by that edge's shift.", "The formation energies and levels are from single points in our DFT code with r²SCAN, at the same k-point, on the structures that VASP relaxed: the perfect cell's and the defect's at charges of +3, +2, +1, 0 and −1. The elements' energies are our DFT code's too, as the chemical potentials are. The structures, the spins, the orbitals that decide which states count and the relaxation that follows a capture are VASP's. So are r²SCAN's own gap and band edges above, and the energy by which the perfect crystal traps a carrier, which therefore compares only roughly with the energies here.", "At a charge of −1, it has 3 Ba at 2.64 Å and 3 Sr at 2.66 Å, where O had 3 Sr at 2.61 Å and 3 Ba at 2.72 Å. At a charge of 0, with one unpaired electron and 81% of the atoms' spin on one N, it has 3 Ba at 2.62 to 2.80 Å and 3 Sr at 2.69 Å, where O had 3 Sr at 2.61 Å and 3 Ba at 2.72 Å. At a charge of +1, with two unpaired electrons and 79% of the atoms' spin on one N, it has 3 Sr at 2.73 Å and 3 Ba at 2.82 to 2.86 Å, where O had 3 Sr at 2.61 Å and 3 Ba at 2.72 Å. At a charge of +3, with two unpaired electrons and 90% of the atoms' spin on one N and one O, it has 1 O at 1.29 Å and 2 Sr at 2.48 Å, where O had 3 Sr at 2.61 Å and 3 Ba at 2.72 Å (of which 3 Ba are now 3.17 to 3.83 Å away and 1 Sr is now 2.91 Å away), and lies 1.2 Å off the site, and one O atom has moved 1.1 Å towards the defect's site.", "These energies put the crystal 20 meV per atom above its competing phases of other formulas, which is within the functional's error, so it is taken as level with them, which narrows the chemical potentials' range or fixes them.", "Where a closed shell's last filled and first empty orbitals lay close in energy and were at least partly localised, our DFT code relaxed it in r²SCAN both without spin and as a triplet. For the charge of +3, where they lay 0.17 eV apart, the triplet was then relaxed in VASP too, and there it lies 0.83 eV lower than the closed shell, and so takes its place. No state with opposed spins and no net moment was sought.", "At a charge of −1 the defect can capture a hole from the valence-band top, which frees 2.55 eV. The atoms then move, by 2.4 amu^½ Å in mass-weighted distance, and give 0.82 eV to phonons, so the emission peaks at 1.73 eV. Of that relaxation, 0.47 eV is the correction for the cell's size, mostly for the ions' polarisation beyond it. The motion and its forces are only those within the cell. By the forces that set off that motion, the phonons' mean energy is 36 meV, and so the Huang–Rhys factor is 23. That makes the band 0.41 eV wide at half its height in the cold, and 0.52 eV at 300 K. The two states' parabolas cross 0.92 eV up, which is the classical barrier to capture without light. Any error in HSE06's gap passes into these energies. Stiff modes rule the phonons' mean energy, so the Huang–Rhys factor is a lower bound. The hole is taken from its band's edge, though by this method it first traps itself in this crystal, by 0.47 eV, which would lower the zero-phonon line by as much. In our tests in GaN, this method's emission peaks were 0.15 to 0.9 eV too low.", "N₂ and O₂ are taken as no richer than at 1000 K and 1 bar, and all else is at 0 K. With the Fermi level near enough to the valence-band top, or less than 0.27 eV below the conduction-band bottom, its energy is below zero, so it would form until it had pushed the Fermi level back.", "No charge more positive than +3 was calculated, though it may reach one, so a level may be missing, and the formation energy too high. Each charge's spin was chosen at a k-point that splits degenerate levels, and in PBEsol unless another came close there or a triplet was run as above, so a higher one may be the true one. Only the nearest neighbours are listed, so longer bonds may be left out. HSE06 often makes so wide a gap too narrow, by a few tenths of an eV or, in the widest, by over 2 eV, so levels may lie further from one edge or both than is given, and one just inside the true gap may be missed. The edges' error also passes into the formation energies of charged states, and of those with a shallow or localised carrier.", "With two or more holes, this defect may have a lower structure than the search found, since the atoms around it can then bond or move in more ways than were tried. So the values that this is likeliest to change aren't given, and the others are for the structures that were found."]}, "run_times": {"this_property": ["Our DFT code, r²SCAN single point, 7 runs: from 3 s (6 atoms, 72 k-points) to 2.1 min (54 atoms, 1 k-point, spin-polarised, charged cell) on 4 vCPUs (Intel Xeon), summing to 6.3 min.", "Our DFT code, HSE06 single point with band energies (6 atoms, 50 k-points, bands at 1 k-point): 14 s on 16 vCPUs (AMD EPYC).", "Our DFT code, r²SCAN single point with band energies (6 atoms, 243 k-points, bands at 4 k-points): 5 s on 4 vCPUs (Intel Xeon 6975P-C).", "Our DFT code, r²SCAN DFPT Γ-point phonons, permittivity and Born charges with their ground state (6 atoms, 72 k-points, further k-points of its own for the field's response): 23 s on 4 vCPUs (Intel Xeon Platinum 8488C).", "pydefect, finite-size charge corrections, 27 runs: 2 to 3 s each on 4 vCPUs, summing to 61 s.", "Our DFT code, r²SCAN relaxation of a supercell's atoms, to compare its spins, 2 runs (54 atoms, 1 k-point): 71 s (3 steps) and 3.1 min (spin-polarised, 4 steps) on 4 vCPUs (Intel Xeon).", "Its runs, timed or not, include those on the perfect crystal, and any on an element, but not those behind its hull of competing phases."]}}